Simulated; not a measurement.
{"material": "PdGe on AlN(0001)", "family": "contacts to nitride semiconductors", "design": {"semiconductor": "AlN", "face": "(0001)", "contact": "PdGe"}, "name": "PdGe on AlN(0001)", "semiconductor": "AlN", "semiconductor_face": "(0001)", "contact": "PdGe", "contact_structure": "MnP type", "contact_space_group": "Pnma", "spin": "none, so any magnetic order is left out", "terminating_element": null, "segregated_element": null, "method": "Periodic cells of alternating semiconductor and contact, each with two interfaces and its own orientation of the contact, which takes the strain. The learned potential PET-MAD chose each cell's endings and arrangement. Our DFT code then relaxed all but the semiconductor's middle in r²SCAN (PAW, 480 eV). A barrier joins r²SCAN's Fermi level to the bulk's HSE06 band edges through the electrostatic potential in that middle, with spin–orbit coupling in the valence edge. It is the named face's, and the interface energy is the mean of that face's and the opposite one's. The interface energy is against the bulk semiconductor and the strained contact, whose strain energy is the learned potential's, at the chemical potentials given, which are in the middle of any range that is left free, and against the pure element for any added atoms. That with no reservoir has each cell at the potentials that favour it least, of those that the two crystals allow. A relaxation has settled once its forces are under 0.12 eV/Å and the next step promises under 0.03 eV, or once they are under 0.35 eV/Å and two steps have gained under 0.03 eV.", "check_against_measurements": {"summary": "This method failed its comparison with measurements on such contacts. Against published electron barriers of 13 contacts on GaN and AlN, it was 1.16 eV off (root mean square), though studies of n-type and p-type layers differ by more than that among themselves. Within one study, the difference between two contacts was 1.00 eV off, which is worse than the 0.42 eV of predicting none. AlGaN₂, BN, most compounds and interface energies are unchecked. That comparison came before the search was made to favour stoichiometric faces, and a rerun of most of its cases was still worse than predicting none. The calculated gaps of GaN and AlN are 3.15 and 5.61 eV, against a measured 3.43 (Liu et al., MRS Proceedings) and 6.02 (Physical Review B 82, 075208, 2010). So these values are this method's, and aren't known to be a real contact's.", "properties": {}}, "notes": ["on this polar face the barrier is rough, as the potential's slope in the semiconductor's middle is followed in a straight line to the face", "every interface is clean and at 0 K; the search lets the outer 3 to 4 Å of each crystal mix, which for a reactive metal can take up most or all of the contact, as that may be only 11 Å thick", "the search is short and can miss the lowest arrangement, and the barriers have no image lowering or band bending", "the k-mesh is shifted to leave out the zone's centre, so states at a band's very edge aren't sampled; a negative barrier means that the Fermi level lies in the band, and its size is rough", "VASP supplied the band edges' small steps from the k-mesh to the true extrema, and the spin–orbit shift", "in choosing the cells, any more or less N than a stoichiometric face has was priced at whichever end of the semiconductor's range of chemical potentials favours it least", "the search could add or remove outer atoms, so the element that meets the contact needn't be the one that usually ends this face"], "electron_barrier_eV": 2.63, "hole_barrier_eV": 2.97, "hse06_band_gap_eV": 5.61, "interface_energy_J_per_m2": 2.0, "interface_energy_with_no_reservoir_J_per_m2": 2.0, "values_are": "means over the cells", "cells_without_a_result": 0, "barrier_standard_error_eV": 0.19, "barrier_standard_error_is": "from the 0.27 eV by which such a contact's cells usually scatter", "chemical_potentials_against_the_elements_eV": {"Al": -1.63, "N": -1.63, "Pd": -0.42, "Ge": -0.42}, "cells": [{"contact_face": "(100)", "contact_strains_percent": [0.8, -1.1], "area_angstrom2": 66.8, "formula": "Al72Ge37N72Pd37", "electron_barrier_eV": 2.75, "hole_barrier_eV": 2.86, "interface_energy_J_per_m2": 2.18, "rough_electron_barrier_at_the_opposite_face_eV": 2.22, "k_mesh": [4, 4, 1], "largest_force_eV_per_angstrom": 0.048, "relaxation_settled": true, "thickest_mixed_layer_angstrom": 0.0, "contact_atoms": 74, "contact_atoms_over_3.6_angstrom_from_the_semiconductors": 56, "structure_from_the_learned_potential": {"lattice_angstrom": [[6.212, 0.0, 0.0], [0.0, 10.759, 0.0], [-2.598, 1.488, 40.934]], "species": ["Ge", "Ge", "Ge", "Pd", "Pd", "Pd", "Pd", "Pd", "Pd", "Ge", "Ge", "Ge", "Ge", "Ge", "Ge", "Ge", "N", "N", "N", "N", "N", "N", "N", "N", "Al", "Al", "Al", "Al", "Al", "Al", "Al", "Al", "N", "N", "N", "N", "N", "N", "N", "N", "Al", "Al", "Al", "Al", "Al", "Al", "Al", "Al", "N", "N", "N", "N", "N", "N", "N", "N", "Al", "Al", "Al", "Al", "Al", "Al", "Al", "Al", "N", "N", "N", "N", "N", "N", "N", "N", "Al", "Al", "Al", "Al", "Al", "Al", "Al", "Al", "N", "N", "N", "N", "N", "N", "N", "N", "Al", "Al", "Al", "Al", "Al", "Al", "Al", "Al", "N", "N", "N", "N", "N", "N", "N", "N", "Al", "Al", "Al", "Al", "Al", "Al", "Al", "Al", "N", "N", "N", "N", "N", "N", "N", "N", "Al", "Al", "Al", "Al", "Al", "Al", "Al", "Al", "N", "N", "N", "N", "N", "N", "N", "N", "Al", "Al", "Al", "Al", "Al", "Al", "Al", "Al", "N", "N", "N", "N", "N", "N", "N", "N", "Al", "Al", "Al", "Al", "Al", "Al", "Al", "Al", "Pd", "Pd", "Pd", "Pd", "Pd", "Pd", "Pd", "Ge", "Ge", "Ge", "Ge", "Ge", "Ge", "Pd", "Pd", "Pd", "Pd", "Pd", "Pd", "Ge", "Ge", "Ge", "Ge", "Ge", "Ge", "Pd", "Pd", "Pd", "Pd", "Pd", "Pd", "Ge", "Ge", "Ge", "Ge", "Ge", "Ge", "Pd", "Pd", "Pd", "Pd", "Pd", "Pd", "Ge", "Ge", "Ge", "Ge", "Ge", "Ge", "Pd", "Pd", "Pd", "Pd", "Pd", "Pd", "Ge", "Ge", "Ge"], "cartesian_positions_angstrom": [[1.813, 5.661, -15.051], [2.011, 9.458, -15.017], [1.803, 2.211, -14.959], [3.549, 0.647, -14.104], [5.775, 9.407, -13.946], [3.401, 3.904, -14.011], [3.235, 7.427, -13.873], [0.053, 3.941, -13.877], [1.731, 2.198, -12.464], [4.762, 2.53, -12.345], [6.186, 0.396, -12.257], [1.519, 8.363, -12.248], [5.056, 7.677, -12.244], [2.723, 5.453, -12.206], [0.224, 5.576, -12.122], [2.621, 10.648, -12.067], [4.658, 2.698, -10.353], [4.701, 8.042, -10.323], [3.107, 5.4, -10.283], [6.166, 0.02, -10.287], [1.548, 8.085, -10.246], [1.56, 2.677, -10.221], [0.019, 5.37, -10.206], [3.075, 10.74, -10.213], [4.656, 4.476, -9.702], [4.651, 9.847, -9.693], [3.093, 1.817, -9.685], [3.119, 7.188, -9.676], [0.015, 1.827, -9.669], [1.568, 4.428, -9.649], [0.023, 7.164, -9.61], [1.498, 9.869, -9.607], [4.656, 4.478, -7.812], [4.656, 9.848, -7.806], [3.113, 7.179, -7.798], [3.124, 1.789, -7.79], [6.2, 1.794, -7.783], [1.563, 4.484, -7.768], [0.003, 7.173, -7.756], [1.534, 9.865, -7.752], [1.558, 2.68, -7.181], [3.111, 5.379, -7.171], [3.107, 0.002, -7.174], [0.001, 5.367, -7.168], [4.658, 2.69, -7.164], [6.192, 0.008, -7.158], [4.659, 8.071, -7.155], [1.558, 8.069, -7.15], [-0.008, -0.0, -5.276], [3.107, -0.003, -5.286], [1.554, 2.685, -5.288], [6.21, 5.376, -5.283], [4.658, 2.693, -5.278], [3.11, 5.382, -5.285], [1.557, 8.066, -5.273], [4.658, 8.069, -5.276], [4.655, 9.863, -4.667], [1.551, 9.864, -4.674], [6.212, 1.796, -4.673], [4.659, 4.483, -4.67], [3.105, 1.792, -4.674], [1.555, 4.479, -4.677], [6.212, 7.169, -4.671], [3.108, 7.17, -4.667], [4.659, 9.863, -2.781], [1.553, 9.863, -2.781], [6.212, 1.793, -2.781], [4.659, 4.483, -2.781], [3.106, 1.793, -2.781], [1.553, 4.483, -2.781], [6.212, 7.173, -2.781], [3.106, 7.173, -2.781], [0.0, 0.0, -2.193], [3.106, 0.0, -2.193], [1.553, 2.69, -2.193], [6.212, 5.38, -2.193], [4.659, 2.69, -2.193], [3.106, 5.38, -2.193], [1.553, 8.069, -2.193], [4.659, 8.069, -2.193], [0.0, 0.0, -0.294], [3.106, 0.0, -0.294], [1.553, 2.69, -0.294], [6.212, 5.38, -0.294], [4.659, 2.69, -0.294], [3.106, 5.38, -0.294], [1.553, 8.069, -0.294], [4.659, 8.069, -0.294], [4.659, 9.863, 0.294], [1.553, 9.863, 0.294], [6.212, 1.793, 0.294], [4.659, 4.483, 0.294], [3.106, 1.793, 0.294], [1.553, 4.483, 0.294], [6.212, 7.173, 0.294], [3.106, 7.173, 0.294], [4.659, 9.863, 2.193], [1.553, 9.863, 2.193], [6.212, 1.793, 2.193], [4.659, 4.483, 2.193], [3.106, 1.793, 2.193], [1.553, 4.483, 2.193], [6.212, 7.173, 2.193], [3.106, 7.173, 2.193], [0.0, 0.0, 2.781], [3.106, 0.0, 2.781], [1.553, 2.69, 2.781], [6.212, 5.38, 2.781], [4.659, 2.69, 2.781], [3.106, 5.38, 2.781], [1.553, 8.069, 2.781], [4.659, 8.069, 2.781], [0.002, 0.004, 4.689], [3.104, 0.003, 4.685], [1.558, 2.688, 4.692], [6.21, 5.377, 4.691], [4.658, 2.692, 4.688], [3.108, 5.378, 4.692], [1.554, 8.071, 4.683], [4.656, 8.069, 4.69], [4.657, 9.868, 5.255], [1.555, 9.862, 5.263], [6.211, 1.799, 5.263], [4.658, 4.48, 5.274], [3.112, 1.792, 5.271], [1.553, 4.482, 5.263], [6.215, 7.174, 5.256], [3.1, 7.172, 5.264], [4.656, 9.871, 7.16], [0.006, 7.176, 7.164], [0.002, 1.806, 7.175], [1.552, 4.482, 7.175], [1.557, 9.866, 7.176], [3.093, 7.171, 7.18], [3.117, 1.791, 7.193], [4.658, 4.477, 7.201], [4.66, 8.074, 7.701], [0.0, 0.01, 7.72], [0.003, 5.389, 7.737], [1.561, 2.689, 7.738], [3.099, 5.377, 7.746], [3.108, 10.755, 7.754], [1.544, 8.08, 7.756], [4.666, 2.683, 7.779], [4.653, 8.073, 9.595], [6.204, 0.02, 9.621], [0.007, 5.397, 9.662], [1.581, 2.683, 9.66], [3.086, 5.377, 9.681], [3.102, 10.741, 9.707], [1.541, 8.087, 9.708], [4.674, 2.674, 9.753], [3.114, 7.187, 10.192], [4.699, 9.835, 10.238], [1.54, 4.475, 10.266], [4.668, 4.508, 10.266], [6.172, 7.208, 10.294], [1.504, 9.886, 10.299], [0.046, 1.783, 10.31], [3.102, 1.775, 10.3], [6.021, 5.799, 12.469], [0.996, 0.554, 12.475], [6.061, 8.833, 12.498], [0.974, 3.326, 12.529], [3.923, 10.676, 12.55], [3.746, 7.326, 12.602], [3.857, 3.993, 12.614], [2.159, 5.65, 13.263], [2.198, 9.027, 13.284], [2.809, 1.929, 13.455], [5.564, 0.049, 14.331], [5.552, 3.77, 14.347], [5.538, 7.272, 14.393], [0.772, 1.914, 15.289], [3.134, 0.127, 15.36], [3.14, 3.679, 15.408], [0.805, 9.059, 15.414], [0.815, 5.506, 15.426], [3.151, 7.282, 15.445], [4.554, 5.483, 16.458], [4.549, 9.091, 16.444], [4.593, 1.899, 16.41], [1.445, 3.676, 17.205], [1.442, 7.287, 17.238], [1.452, 0.132, 17.178], [3.882, 3.674, 18.267], [3.88, 7.297, 18.286], [3.874, 0.13, 18.258], [0.031, 5.476, 18.303], [0.027, 9.109, 18.29], [0.027, 1.894, 18.287], [2.456, 5.481, 19.342], [2.436, 9.101, 19.337], [2.431, 1.893, 19.349], [5.564, 3.677, 20.113], [5.568, 7.296, 20.105], [5.53, 0.116, 20.115], [3.145, 3.674, 21.143], [3.127, 7.321, 21.141], [3.12, 0.104, 21.183], [0.776, 5.49, 21.182], [0.76, 9.115, 21.2], [0.768, 1.871, 21.209], [4.539, 5.51, 22.2], [4.577, 9.079, 22.248], [4.557, 1.881, 22.268], [1.46, 3.702, 22.979], [1.418, 7.294, 22.981], [1.459, 0.093, 23.094], [3.861, 3.712, 24.06], [3.803, 7.342, 24.041], [3.903, 0.024, 24.089], [-0.037, 5.483, 24.061], [0.013, 9.044, 24.152], [0.025, 1.951, 24.088], [2.354, 5.52, 24.966], [2.405, 9.065, 25.241], [2.569, 1.853, 25.076]]}, "structure_relaxed_in_r2scan": {"lattice_angstrom": [[6.212, 0.0, 0.0], [0.0, 10.759, 0.0], [-2.621, 1.498, 40.877]], "species": ["Ge", "Ge", "Ge", "Pd", "Pd", "Pd", "Pd", "Pd", "Pd", "Ge", "Ge", "Ge", "Ge", "Ge", "Ge", "Ge", "N", "N", "N", "N", "N", "N", "N", "N", "Al", "Al", "Al", "Al", "Al", "Al", "Al", "Al", "N", "N", "N", "N", "N", "N", "N", "N", "Al", "Al", "Al", "Al", "Al", "Al", "Al", "Al", "N", "N", "N", "N", "N", "N", "N", "N", "Al", "Al", "Al", "Al", "Al", "Al", "Al", "Al", "N", "N", "N", "N", "N", "N", "N", "N", "Al", "Al", "Al", "Al", "Al", "Al", "Al", "Al", "N", "N", "N", "N", "N", "N", "N", "N", "Al", "Al", "Al", "Al", "Al", "Al", "Al", "Al", "N", "N", "N", "N", "N", "N", "N", "N", "Al", "Al", "Al", "Al", "Al", "Al", "Al", "Al", "N", "N", "N", "N", "N", "N", "N", "N", "Al", "Al", "Al", "Al", "Al", "Al", "Al", "Al", "N", "N", "N", "N", "N", "N", "N", "N", "Al", "Al", "Al", "Al", "Al", "Al", "Al", "Al", "N", "N", "N", "N", "N", "N", "N", "N", "Al", "Al", "Al", "Al", "Al", "Al", "Al", "Al", "Pd", "Pd", "Pd", "Pd", "Pd", "Pd", "Pd", "Ge", "Ge", "Ge", "Ge", "Ge", "Ge", "Pd", "Pd", "Pd", "Pd", "Pd", "Pd", "Ge", "Ge", "Ge", "Ge", "Ge", "Ge", "Pd", "Pd", "Pd", "Pd", "Pd", "Pd", "Ge", "Ge", "Ge", "Ge", "Ge", "Ge", "Pd", "Pd", "Pd", "Pd", "Pd", "Pd", "Ge", "Ge", "Ge", "Ge", "Ge", "Ge", "Pd", "Pd", "Pd", "Pd", "Pd", "Pd", "Ge", "Ge", "Ge"], "cartesian_positions_angstrom": [[1.847, 5.684, -15.025], [2.008, 9.48, -14.978], [1.816, 2.228, -14.914], [3.571, 0.708, -14.036], [5.702, 9.413, -13.95], [3.443, 3.844, -13.933], [3.24, 7.455, -13.855], [0.119, 4.029, -13.907], [1.644, 2.228, -12.422], [4.872, 2.536, -12.366], [6.199, 0.341, -12.244], [1.493, 8.327, -12.223], [5.061, 7.72, -12.228], [2.717, 5.443, -12.208], [0.226, 5.639, -12.114], [2.582, 10.643, -12.068], [4.672, 2.698, -10.35], [4.702, 8.053, -10.294], [3.108, 5.395, -10.256], [6.157, 0.019, -10.247], [1.56, 8.083, -10.189], [1.566, 2.682, -10.174], [0.016, 5.376, -10.186], [3.063, 10.746, -10.187], [4.657, 4.472, -9.71], [4.637, 9.854, -9.692], [3.106, 1.818, -9.702], [3.123, 7.184, -9.674], [0.016, 1.825, -9.675], [1.567, 4.44, -9.652], [0.024, 7.168, -9.607], [1.496, 9.87, -9.608], [4.658, 4.475, -7.794], [4.649, 9.847, -7.783], [3.118, 7.177, -7.773], [3.129, 1.79, -7.777], [6.2, 1.793, -7.764], [1.561, 4.489, -7.752], [0.001, 7.172, -7.733], [1.53, 9.868, -7.733], [1.562, 2.683, -7.197], [3.114, 5.378, -7.176], [3.104, 0.006, -7.18], [-0.0, 5.366, -7.172], [4.659, 2.691, -7.168], [6.187, 0.008, -7.164], [4.659, 8.072, -7.154], [1.56, 8.069, -7.159], [-0.009, 0.002, -5.268], [3.105, 0.001, -5.278], [1.555, 2.686, -5.285], [6.21, 5.377, -5.273], [4.659, 2.694, -5.271], [3.11, 5.382, -5.276], [1.557, 8.068, -5.267], [4.659, 8.072, -5.265], [4.654, 9.865, -4.674], [1.55, 9.865, -4.682], [6.213, 1.797, -4.681], [4.659, 4.483, -4.676], [3.105, 1.794, -4.682], [1.555, 4.478, -4.686], [6.213, 7.17, -4.678], [3.108, 7.171, -4.674], [4.659, 9.863, -2.781], [1.553, 9.863, -2.781], [6.212, 1.793, -2.781], [4.659, 4.483, -2.781], [3.106, 1.793, -2.781], [1.553, 4.483, -2.781], [6.212, 7.173, -2.781], [3.106, 7.173, -2.781], [0.0, 0.0, -2.193], [3.106, 0.0, -2.193], [1.553, 2.69, -2.193], [6.212, 5.38, -2.193], [4.659, 2.69, -2.193], [3.106, 5.38, -2.193], [1.553, 8.069, -2.193], [4.659, 8.069, -2.193], [0.0, 0.0, -0.294], [3.106, 0.0, -0.294], [1.553, 2.69, -0.294], [6.212, 5.38, -0.294], [4.659, 2.69, -0.294], [3.106, 5.38, -0.294], [1.553, 8.069, -0.294], [4.659, 8.069, -0.294], [4.659, 9.863, 0.294], [1.553, 9.863, 0.294], [6.212, 1.793, 0.294], [4.659, 4.483, 0.294], [3.106, 1.793, 0.294], [1.553, 4.483, 0.294], [6.212, 7.173, 0.294], [3.106, 7.173, 0.294], [4.659, 9.863, 2.193], [1.553, 9.863, 2.193], [6.212, 1.793, 2.193], [4.659, 4.483, 2.193], [3.106, 1.793, 2.193], [1.553, 4.483, 2.193], [6.212, 7.173, 2.193], [3.106, 7.173, 2.193], [0.0, 0.0, 2.781], [3.106, 0.0, 2.781], [1.553, 2.69, 2.781], [6.212, 5.38, 2.781], [4.659, 2.69, 2.781], [3.106, 5.38, 2.781], [1.553, 8.069, 2.781], [4.659, 8.069, 2.781], [0.005, 0.0, 4.679], [3.108, 0.001, 4.676], [1.561, 2.687, 4.683], [6.213, 5.374, 4.683], [4.663, 2.689, 4.68], [3.111, 5.375, 4.683], [1.555, 8.067, 4.674], [4.66, 8.064, 4.68], [4.66, 9.862, 5.26], [1.559, 9.858, 5.269], [6.215, 1.795, 5.271], [4.662, 4.476, 5.285], [3.116, 1.79, 5.279], [1.557, 4.479, 5.275], [6.218, 7.168, 5.268], [3.103, 7.167, 5.272], [4.662, 9.861, 7.148], [0.01, 7.166, 7.164], [0.008, 1.797, 7.168], [1.558, 4.473, 7.174], [1.562, 9.854, 7.167], [3.097, 7.163, 7.17], [3.127, 1.783, 7.185], [4.665, 4.47, 7.196], [4.661, 8.066, 7.723], [0.004, -0.002, 7.734], [0.01, 5.379, 7.768], [1.568, 2.678, 7.757], [3.106, 5.372, 7.775], [3.115, 10.743, 7.768], [1.552, 8.069, 7.784], [4.676, 2.677, 7.805], [4.651, 8.066, 9.592], [6.203, 0.004, 9.611], [0.022, 5.382, 9.671], [1.595, 2.661, 9.656], [3.099, 5.372, 9.678], [3.11, 10.725, 9.681], [1.548, 8.078, 9.708], [4.692, 2.661, 9.748], [3.123, 7.175, 10.249], [4.703, 9.822, 10.28], [1.562, 4.452, 10.291], [4.676, 4.498, 10.323], [6.171, 7.209, 10.305], [1.513, 9.884, 10.319], [0.063, 1.76, 10.317], [3.118, 1.751, 10.304], [5.989, 5.849, 12.447], [0.995, 0.572, 12.487], [6.055, 8.854, 12.497], [0.989, 3.409, 12.569], [3.856, 10.709, 12.547], [3.697, 7.354, 12.655], [3.802, 4.021, 12.64], [2.127, 5.689, 13.344], [2.192, 9.047, 13.399], [2.773, 1.961, 13.502], [5.51, 0.087, 14.303], [5.514, 3.778, 14.348], [5.532, 7.293, 14.41], [0.734, 1.92, 15.282], [3.107, 0.147, 15.36], [3.132, 3.687, 15.425], [0.74, 9.116, 15.438], [0.78, 5.51, 15.459], [3.116, 7.314, 15.48], [4.52, 5.5, 16.46], [4.522, 9.132, 16.451], [4.574, 1.904, 16.438], [1.417, 3.68, 17.193], [1.398, 7.314, 17.241], [1.436, 0.158, 17.182], [3.847, 3.683, 18.266], [3.833, 7.321, 18.286], [3.854, 0.152, 18.269], [0.006, 5.478, 18.298], [0.008, 9.14, 18.304], [0.02, 1.905, 18.315], [2.423, 5.494, 19.333], [2.402, 9.126, 19.36], [2.407, 1.908, 19.373], [5.534, 3.701, 20.104], [5.54, 7.309, 20.084], [5.52, 0.131, 20.126], [3.125, 3.715, 21.125], [3.107, 7.315, 21.116], [3.104, 0.126, 21.177], [0.751, 5.508, 21.177], [0.733, 9.097, 21.228], [0.745, 1.908, 21.23], [4.526, 5.528, 22.206], [4.557, 9.087, 22.235], [4.55, 1.913, 22.252], [1.461, 3.733, 22.965], [1.411, 7.303, 22.974], [1.441, 0.126, 23.068], [3.866, 3.725, 24.06], [3.8, 7.35, 24.015], [3.876, 0.05, 24.053], [-0.041, 5.504, 24.064], [0.008, 9.075, 24.147], [0.026, 1.973, 24.082], [2.32, 5.522, 24.955], [2.389, 9.082, 25.196], [2.546, 1.907, 25.075]]}}, {"contact_face": "(010)", "contact_strains_percent": [-1.1, -6.9], "area_angstrom2": 33.4, "formula": "Al36Ge16N36Pd16", "electron_barrier_eV": 2.52, "hole_barrier_eV": 3.09, "interface_energy_J_per_m2": 1.82, "rough_electron_barrier_at_the_opposite_face_eV": 3.22, "k_mesh": [6, 4, 1], "largest_force_eV_per_angstrom": 0.025, "relaxation_settled": true, "thickest_mixed_layer_angstrom": 0.0, "contact_atoms": 32, "contact_atoms_over_3.6_angstrom_from_the_semiconductors": 24, "structure_from_the_learned_potential": {"lattice_angstrom": [[0.0, 5.38, 0.0], [-6.212, 0.0, 0.0], [-3.022, -2.131, 38.1]], "species": ["Ge", "Ge", "Pd", "Pd", "Pd", "Pd", "Ge", "Ge", "N", "N", "N", "N", "Al", "Al", "Al", "Al", "N", "N", "N", "N", "Al", "Al", "Al", "Al", "N", "N", "N", "N", "Al", "Al", "Al", "Al", "N", "N", "N", "N", "Al", "Al", "Al", "Al", "N", "N", "N", "N", "Al", "Al", "Al", "Al", "N", "N", "N", "N", "Al", "Al", "Al", "Al", "N", "N", "N", "N", "Al", "Al", "Al", "Al", "N", "N", "N", "N", "Al", "Al", "Al", "Al", "N", "N", "N", "N", "Al", "Al", "Al", "Al", "Ge", "Ge", "Pd", "Pd", "Pd", "Pd", "Ge", "Ge", "Pd", "Pd", "Ge", "Ge", "Ge", "Ge", "Pd", "Pd", "Pd", "Pd", "Ge", "Ge", "Ge", "Ge", "Pd", "Pd"], "cartesian_positions_angstrom": [[-1.767, 1.643, -14.109], [-6.001, 4.334, -14.109], [-4.217, 0.725, -13.961], [-3.549, 3.417, -13.962], [-0.432, 0.546, -12.332], [-1.122, 3.234, -12.331], [-4.982, 2.41, -12.166], [-2.782, 5.099, -12.162], [-4.655, 2.666, -10.296], [-3.111, 5.357, -10.294], [-0.003, 0.014, -10.182], [-1.55, 2.704, -10.18], [-3.075, 1.799, -9.696], [-4.69, 4.489, -9.697], [-1.519, 4.469, -9.626], [-0.035, 1.779, -9.626], [-3.114, 1.781, -7.795], [-4.65, 4.471, -7.796], [-1.561, 4.492, -7.74], [-6.204, 1.802, -7.74], [-1.559, 2.689, -7.175], [-6.206, -0.001, -7.175], [-3.112, 5.378, -7.166], [-4.653, 2.688, -7.165], [-3.111, 5.381, -5.273], [-4.654, 2.692, -5.273], [0.004, -0.004, -5.276], [-1.558, 2.685, -5.276], [-4.659, 4.482, -4.674], [-0.0, 1.792, -4.683], [-1.553, 4.481, -4.683], [-3.106, 1.792, -4.674], [-4.659, 4.483, -2.781], [0.0, 1.793, -2.781], [-1.553, 4.483, -2.781], [-3.106, 1.793, -2.781], [-3.106, 5.38, -2.193], [-4.659, 2.69, -2.193], [0.0, 0.0, -2.193], [-1.553, 2.69, -2.193], [-3.106, 5.38, -0.294], [-4.659, 2.69, -0.294], [0.0, 0.0, -0.294], [-1.553, 2.69, -0.294], [-4.659, 4.483, 0.294], [0.0, 1.793, 0.294], [-1.553, 4.483, 0.294], [-3.106, 1.793, 0.294], [-4.659, 4.483, 2.193], [0.0, 1.793, 2.193], [-1.553, 4.483, 2.193], [-3.106, 1.793, 2.193], [-3.106, 5.38, 2.781], [-4.659, 2.69, 2.781], [0.0, 0.0, 2.781], [-1.553, 2.69, 2.781], [-3.107, 5.382, 4.692], [-4.657, 2.693, 4.692], [0.003, 0.0, 4.691], [-1.556, 2.69, 4.692], [-4.656, 4.484, 5.267], [0.0, 1.795, 5.256], [-1.553, 4.485, 5.256], [-3.108, 1.794, 5.267], [-0.001, 1.798, 7.167], [-1.55, 4.488, 7.168], [-4.653, 4.485, 7.191], [-3.111, 1.795, 7.19], [-1.55, 2.698, 7.728], [-0.001, 0.009, 7.731], [-3.094, 5.379, 7.745], [-4.67, 2.69, 7.746], [-1.553, 2.703, 9.644], [-6.209, 0.015, 9.651], [-3.077, 5.375, 9.688], [-4.685, 2.688, 9.689], [-3.113, 1.804, 10.199], [-4.652, 4.494, 10.206], [-1.523, 4.482, 10.265], [-0.03, 1.796, 10.269], [-2.748, 2.207, 12.667], [-4.862, 4.892, 12.702], [-1.058, 4.026, 12.814], [-0.345, 1.339, 12.832], [-4.162, 1.139, 14.581], [-3.433, 3.826, 14.584], [-5.823, 2.956, 14.56], [-1.777, 0.257, 14.56], [-1.062, 3.95, 16.412], [-0.326, 1.261, 16.406], [-2.8, 2.194, 16.472], [-4.799, 4.883, 16.474], [-5.916, 2.92, 18.321], [-1.682, 0.232, 18.32], [-4.172, 1.177, 18.356], [-3.425, 3.867, 18.358], [-1.049, 3.955, 20.234], [-0.338, 1.266, 20.235], [-2.785, 2.194, 20.237], [-4.815, 4.884, 20.237], [-5.936, 2.93, 22.175], [-1.662, 0.24, 22.176], [-4.19, 1.186, 22.097], [-3.409, 3.877, 22.095]]}, "structure_relaxed_in_r2scan": {"lattice_angstrom": [[0.0, 5.38, 0.0], [-6.212, 0.0, 0.0], [-3.045, -2.088, 38.02]], "species": ["Ge", "Ge", "Pd", "Pd", "Pd", "Pd", "Ge", "Ge", "N", "N", "N", "N", "Al", "Al", "Al", "Al", "N", "N", "N", "N", "Al", "Al", "Al", "Al", "N", "N", "N", "N", "Al", "Al", "Al", "Al", "N", "N", "N", "N", "Al", "Al", "Al", "Al", "N", "N", "N", "N", "Al", "Al", "Al", "Al", "N", "N", "N", "N", "Al", "Al", "Al", "Al", "N", "N", "N", "N", "Al", "Al", "Al", "Al", "N", "N", "N", "N", "Al", "Al", "Al", "Al", "N", "N", "N", "N", "Al", "Al", "Al", "Al", "Ge", "Ge", "Pd", "Pd", "Pd", "Pd", "Ge", "Ge", "Pd", "Pd", "Ge", "Ge", "Ge", "Ge", "Pd", "Pd", "Pd", "Pd", "Ge", "Ge", "Ge", "Ge", "Pd", "Pd"], "cartesian_positions_angstrom": [[-1.78, 1.638, -14.096], [-5.986, 4.327, -14.096], [-4.229, 0.725, -13.94], [-3.537, 3.414, -13.94], [-0.442, 0.546, -12.306], [-1.112, 3.236, -12.306], [-4.99, 2.407, -12.165], [-2.776, 5.097, -12.164], [-4.658, 2.671, -10.288], [-3.107, 5.361, -10.288], [-0.005, 0.022, -10.146], [-1.549, 2.712, -10.146], [-3.078, 1.802, -9.697], [-4.687, 4.492, -9.697], [-1.523, 4.479, -9.624], [-0.03, 1.789, -9.624], [-3.118, 1.781, -7.784], [-4.648, 4.47, -7.784], [-1.564, 4.495, -7.727], [-6.202, 1.805, -7.727], [-1.561, 2.69, -7.181], [-6.204, 0.0, -7.181], [-3.114, 5.38, -7.164], [-4.652, 2.69, -7.164], [-3.111, 5.384, -5.265], [-4.654, 2.694, -5.265], [0.005, -0.002, -5.272], [-1.558, 2.688, -5.272], [-4.66, 4.484, -4.678], [-0.001, 1.793, -4.69], [-1.552, 4.483, -4.69], [-3.106, 1.794, -4.678], [-4.659, 4.483, -2.781], [0.0, 1.793, -2.781], [-1.553, 4.483, -2.781], [-3.106, 1.793, -2.781], [-3.106, 5.38, -2.193], [-4.659, 2.69, -2.193], [0.0, 0.0, -2.193], [-1.553, 2.69, -2.193], [-3.106, 5.38, -0.294], [-4.659, 2.69, -0.294], [0.0, 0.0, -0.294], [-1.553, 2.69, -0.294], [-4.659, 4.483, 0.294], [0.0, 1.793, 0.294], [-1.553, 4.483, 0.294], [-3.106, 1.793, 0.294], [-4.659, 4.483, 2.193], [0.0, 1.793, 2.193], [-1.553, 4.483, 2.193], [-3.106, 1.793, 2.193], [-3.106, 5.38, 2.781], [-4.659, 2.69, 2.781], [0.0, 0.0, 2.781], [-1.553, 2.69, 2.781], [-3.103, 5.376, 4.684], [-4.654, 2.687, 4.684], [0.006, -0.005, 4.684], [-1.552, 2.685, 4.684], [-4.653, 4.477, 5.274], [0.004, 1.789, 5.265], [-1.549, 4.479, 5.265], [-3.104, 1.787, 5.274], [0.005, 1.786, 7.163], [-1.543, 4.476, 7.163], [-4.647, 4.471, 7.184], [-3.104, 1.781, 7.184], [-1.543, 2.686, 7.75], [0.006, -0.004, 7.752], [-3.087, 5.364, 7.767], [-4.662, 2.675, 7.768], [-1.546, 2.687, 9.644], [-6.198, -0.002, 9.648], [-3.072, 5.359, 9.685], [-4.672, 2.669, 9.688], [-3.098, 1.782, 10.234], [-4.644, 4.473, 10.236], [-1.509, 4.468, 10.301], [-0.023, 1.781, 10.303], [-2.753, 2.193, 12.679], [-4.926, 4.885, 12.689], [-1.134, 4.069, 12.821], [-0.335, 1.382, 12.829], [-4.186, 1.171, 14.547], [-3.482, 3.86, 14.547], [-5.858, 2.995, 14.581], [-1.808, 0.3, 14.586], [-1.095, 3.99, 16.425], [-0.35, 1.301, 16.422], [-2.836, 2.23, 16.467], [-4.821, 4.92, 16.472], [-5.94, 2.968, 18.314], [-1.71, 0.28, 18.316], [-4.204, 1.231, 18.355], [-3.445, 3.921, 18.355], [-1.076, 3.992, 20.222], [-0.358, 1.302, 20.226], [-2.798, 2.226, 20.204], [-4.848, 4.915, 20.205], [-5.947, 2.98, 22.132], [-1.697, 0.289, 22.133], [-4.208, 1.23, 22.053], [-3.436, 3.92, 22.053]]}}], "run_times": ["structure search with the learned potential PET-MAD, 2 runs (104 to 218 atoms): 572 to 877 s each on 16 vCPUs (AMD EPYC).", "r²SCAN relaxation in our DFT code, 2 runs (104 to 218 atoms): 177 to 346 s each on 16 vCPUs (AMD EPYC).", "r²SCAN single point in our DFT code (218 atoms): 1,227 s on 16 vCPUs (AMD EPYC).", "r²SCAN single point in our DFT code (104 atoms): 84 s on 16 vCPUs (AMD EPYC)."]}